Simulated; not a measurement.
{"material": "amorphous Lu₁O₁.₂₉N₀.₁₄ on monolayer MoS₂", "family": "amorphous insulators on monolayer channels", "design": {"channel": "MoS2", "host": "Lu", "guest": null, "share": 0.3, "nitrogen": 0.1}, "what": "one periodic stack of partly crystallised Lu₁O₁.₂₉N₀.₁₄ and monolayer MoS₂, with two interfaces", "formula": "Lu45Mo12H8N7O61S24", "method": "A stack is periodic, with one perfect trigonal prismatic sheet of 12 formula units between the two faces of a film of the insulator. The film was melted and quenched alone by the learned potential PET-MAD, with every mass set to 25 u, and four hydrogens on each face, which extra anions balance (two H₂O in an oxide). Restraints kept it within 21 Å, the anions apart, and each hydrogen on an anion near its face. That potential, with D3's dispersion, laid the sheet on the film and set the stack's height. Then r²SCAN+rVV10 relaxed its atoms for up to about eight steps at Γ, and r²SCAN at one other k-point lined up the sheet and the film's middle by the potentials at their atoms. The insulator's edges are medians over 6 cells of the glass alone, which PET-MAD quenched and r²SCAN relaxed. They are from PBE0 with 1/ε∞ of exact exchange, in one snapshot of PET-MAD's zero-point and 300 K vibrations. The sheet is cut from the 2H crystal, as r²SCAN+rVV10 relaxes that. Its edges are the free sheet's in HSE06, each moved as spin–orbit coupling moves r²SCAN's. The code is our DFT code, but for the crystal, the spin–orbit shifts and the glass's ε∞, which are VASP's.", "check_against_measurements": {"summary": "This method failed its check, against 20 barriers for holes by photoemission on MoS₂ and WS₂ of one or more layers. A change of insulator was 1.31 eV off (root mean square), where 0.5 was allowed and predicting no change gives 1.28. The values were 1.0 eV off, and the worst, one each of TiO₂ and ZnO, 2.5 eV. Three changes of channel on silica were 0.95 eV off, against 0.57. Six conduction edges by internal photoemission were from 0.4 eV too low to 1.4 eV too high. These figures are from before hydrogen was tethered to the anions in the melt. The channel's gap, which the barrier for electrons subtracts, is unchecked, as are the density, the permittivity and the bonds.", "properties": {}}, "caveats": ["The barriers rest on the dipoles of the film's faces, which the potential and the assumed amount of hydrogen set, and the standard errors leave that out. The potential feels no long-range field, and nothing keeps a film unpolarised. So a stack's barriers are for the film's middle, between faces whose own can differ by 2 eV. An insulator that is grown on a sheet may meet it quite differently, and its screening of the sheet's gap isn't included.", "A stack has a gap if r²SCAN gives it over 0.3 eV at its one k-point. The others are averaged in, and the mean is unsound if they are the majority.", "By our own rule, a cell is partly crystallised if its cations' strongest Bragg peak is over half a perfect crystal's. Glassy ones have 0.15 to 0.4 of it, and some lie between.", "The hybrid's gaps of these glasses can miss those of real films by about 2 eV either way. Silica's is 9.9 eV against a measured 8.9 (Afanas'ev and Stesmans, 2000).", "The quick quench leaves defects in some films, such as molecules of water, or silicon with under four anions."], "this_stack": {"electron_barrier_ev": 2.526, "hole_barrier_ev": -0.442, "r2scan_gap_at_one_k_point_ev": 0.573}, "mean_of_all_stacks": {"electron_barrier_ev": null, "hole_barrier_ev": null, "percent_with_a_gap": 25.0}, "partly_crystallised": true, "strongest_bragg_peak_of_the_cations": 0.596, "closest_pair_across_without_hydrogen": {"atoms": "S–O", "angstrom": 3.01}, "hydrogens_on_no_anion": 0, "oxygens_with_two_or_more_hydrogens": 0, "quench_ps": 13.8, "structure_from_learned_potential": {"lattice_angstrom": [[11.0, 0.0, 0.0], [-5.5, 9.526, 0.0], [0.0, 0.0, 24.857]], "sites_fractional": [["Mo", 0.1664, 0.6569, 0.0586], ["S", 0.8354, 0.3238, 0.9961], ["S", 0.8339, 0.3257, 0.1214], ["Mo", 0.3352, 0.9929, 0.0591], ["S", 0.0012, 0.6582, 0.9955], ["S", 0.9996, 0.6578, 0.1208], ["Mo", 0.1693, 0.1589, 0.0597], ["S", 0.8352, 0.8263, 0.9955], ["S", 0.8332, 0.8225, 0.121], ["Mo", 0.3336, 0.4895, 0.0577], ["S", 0.0022, 0.1578, 0.9987], ["S", 0.001, 0.1576, 0.123], ["Mo", 0.5026, 0.8252, 0.058], ["S", 0.1664, 0.4898, 0.9962], ["S", 0.1696, 0.4927, 0.1217], ["Mo", 0.502, 0.3252, 0.0584], ["S", 0.1684, 0.9925, 0.9964], ["S", 0.1654, 0.99, 0.1208], ["Mo", 0.6694, 0.6572, 0.057], ["S", 0.3344, 0.3234, 0.9961], ["S", 0.3362, 0.3261, 0.1213], ["Mo", 0.8335, 0.9904, 0.0596], ["S", 0.5008, 0.658, 0.9949], ["S", 0.5029, 0.656, 0.1178], ["Mo", 0.6682, 0.1584, 0.0586], ["S", 0.3355, 0.827, 0.9971], ["S", 0.3345, 0.8224, 0.1204], ["Mo", 0.8346, 0.4916, 0.058], ["S", 0.5019, 0.1582, 0.9962], ["S", 0.503, 0.1604, 0.1212], ["Mo", 0.9999, 0.8235, 0.0581], ["S", 0.6682, 0.4903, 0.9951], ["S", 0.6688, 0.4923, 0.1206], ["Mo", 0.0016, 0.3251, 0.0598], ["S", 0.6695, 0.9929, 0.9959], ["S", 0.6665, 0.9916, 0.1217], ["Lu", 0.3529, 0.0585, 0.7626], ["N", 0.0205, 0.8581, 0.7181], ["Lu", 0.6694, 0.3895, 0.7793], ["Lu", 0.922, 0.3611, 0.7202], ["Lu", 0.8144, 0.105, 0.5963], ["O", 0.3753, 0.8593, 0.7545], ["Lu", 0.134, 0.3096, 0.6364], ["Lu", 0.4656, 0.0346, 0.6144], ["Lu", 0.0947, 0.3514, 0.4909], ["Lu", 0.3847, 0.0488, 0.2989], ["N", 0.802, 0.5007, 0.5468], ["Lu", 0.5072, 0.2224, 0.4074], ["O", 0.8499, 0.3824, 0.806], ["Lu", 0.1711, 0.8695, 0.3992], ["N", 0.8401, 0.1536, 0.7537], ["O", 0.276, 0.999, 0.5749], ["O", 0.6218, 0.9223, 0.8257], ["O", 0.8224, 0.7524, 0.4812], ["Lu", 0.7885, 0.1764, 0.8324], ["Lu", 0.9804, 0.6941, 0.2973], ["Lu", 0.59, 0.8685, 0.5225], ["O", 0.9728, 0.034, 0.3991], ["Lu", 0.9501, 0.0294, 0.743], ["O", 0.9576, 0.1753, 0.8765], ["O", 0.5812, 0.5536, 0.2649], ["Lu", 0.7903, 0.3441, 0.3688], ["O", 0.7904, 0.0056, 0.2473], ["O", 0.6503, 0.0935, 0.5477], ["O", 0.2463, 0.537, 0.2918], ["Lu", 0.6212, 0.0028, 0.7402], ["O", 0.0391, 0.611, 0.6623], ["O", 0.2367, 0.4826, 0.4196], ["O", 0.2667, 0.3102, 0.4834], ["O", 0.337, 0.9765, 0.2201], ["Lu", 0.4086, 0.4767, 0.3203], ["O", 0.9134, 0.9079, 0.8239], ["O", 0.1145, 0.1292, 0.5749], ["O", 0.9654, 0.516, 0.3383], ["O", 0.7089, 0.4034, 0.4351], ["O", 0.3999, 0.679, 0.6591], ["N", 0.5384, 0.6645, 0.3675], ["O", 0.3954, 0.8144, 0.5601], ["O", 0.5714, 0.1525, 0.7852], ["O", 0.1521, 0.9831, 0.4701], ["Lu", 0.3115, 0.3946, 0.7767], ["Lu", 0.9836, 0.9643, 0.5194], ["O", 0.4661, 0.7258, 0.229], ["Lu", 0.2612, 0.8625, 0.5124], ["Lu", 0.0883, 0.4155, 0.3554], ["Lu", 0.5104, 0.8605, 0.3855], ["Lu", 0.6565, 0.7904, 0.2786], ["O", 0.6718, 0.8922, 0.447], ["O", 0.5167, 0.6365, 0.5204], ["Lu", 0.6575, 0.2875, 0.5228], ["Lu", 0.361, 0.5827, 0.5819], ["O", 0.0331, 0.1056, 0.6683], ["O", 0.08, 0.6698, 0.5069], ["Lu", 0.6901, 0.7597, 0.8033], ["O", 0.9429, 0.3388, 0.4306], ["Lu", 0.6859, 0.087, 0.2924], ["O", 0.0909, 0.6309, 0.7789], ["N", 0.4752, 0.9174, 0.3054], ["N", 0.1455, 0.4572, 0.566], ["Lu", 0.2263, 0.661, 0.707], ["O", 0.7784, 0.6234, 0.7792], ["O", 0.5989, 0.2313, 0.3164], ["O", 0.5292, 0.2516, 0.5944], ["O", 0.9595, 0.8186, 0.588], ["O", 0.886, 0.2231, 0.3331], ["O", 0.9239, 0.2991, 0.636], ["O", 0.7435, 0.4105, 0.7014], ["O", 0.4538, 0.6171, 0.8016], ["Lu", 0.1143, 0.102, 0.8562], ["Lu", 0.0039, 0.5411, 0.581], ["Lu", 0.2031, 0.1866, 0.4081], ["O", 0.1898, 0.8421, 0.3163], ["O", 0.7147, 0.8586, 0.7303], ["Lu", 0.8621, 0.6476, 0.6892], ["Lu", 0.8223, 0.1054, 0.4245], ["O", 0.0776, 0.6623, 0.2331], ["Lu", 0.7936, 0.8062, 0.3952], ["Lu", 0.7492, 0.6667, 0.5637], ["O", 0.1641, 0.4366, 0.716], ["O", 0.6399, 0.1208, 0.407], ["Lu", 0.4024, 0.7706, 0.8277], ["Lu", 0.4366, 0.5233, 0.4427], ["O", 0.7364, 0.8782, 0.5804], ["Lu", 0.8871, 0.5993, 0.465], ["O", 0.4566, 0.3392, 0.7429], ["O", 0.357, 0.3835, 0.6134], ["O", 0.3017, 0.083, 0.3727], ["O", 0.917, 0.1293, 0.5074], ["Lu", 0.1196, 0.9752, 0.6414], ["Lu", 0.9493, 0.0621, 0.3092], ["Lu", 0.3259, 0.2144, 0.5489], ["O", 0.8667, 0.8254, 0.3051], ["O", 0.1395, 0.1839, 0.7807], ["O", 0.2008, 0.9758, 0.826], ["Lu", 0.2889, 0.7611, 0.2501], ["O", 0.3446, 0.0537, 0.6784], ["O", 0.1617, 0.2605, 0.3313], ["O", 0.6288, 0.9988, 0.6535], ["O", 0.4244, 0.3638, 0.3882], ["O", 0.3119, 0.3127, 0.8584], ["N", 0.669, 0.6123, 0.6461], ["O", 0.9493, 0.7289, 0.392], ["O", 0.7306, 0.9522, 0.3475], ["Lu", 0.622, 0.7809, 0.6566], ["Lu", 0.0167, 0.7908, 0.7975], ["Lu", 0.5353, 0.3879, 0.6583], ["O", 0.3425, 0.8553, 0.4343], ["O", 0.2608, 0.7073, 0.8868], ["O", 0.4573, 0.2012, 0.4876], ["H", 0.5881, 0.5162, 0.2307], ["H", 0.201, 0.4896, 0.2588], ["H", 0.2754, 0.9801, 0.1934], ["H", 0.4606, 0.6697, 0.1983], ["H", 0.0332, 0.5491, 0.8014], ["H", 0.1995, 0.6886, 0.9163], ["H", 0.3611, 0.3654, 0.8898], ["H", 0.9547, 0.188, 0.9149]]}, "structure_after_r2scan": {"lattice_angstrom": [[11.0, 0.0, 0.0], [-5.5, 9.526, 0.0], [0.0, 0.0, 24.857]], "sites_fractional": [["Mo", 0.1717, 0.6035, 0.0495], ["S", 0.8385, 0.2697, 0.9867], ["S", 0.8391, 0.2693, 0.1123], ["Mo", 0.3393, 0.937, 0.0497], ["S", 0.0053, 0.603, 0.9867], ["S", 0.0061, 0.6032, 0.1132], ["Mo", 0.1726, 0.1026, 0.0502], ["S", 0.839, 0.7696, 0.9867], ["S", 0.8385, 0.7692, 0.1127], ["Mo", 0.3387, 0.436, 0.0493], ["S", 0.0071, 0.1017, 0.987], ["S", 0.0052, 0.103, 0.1127], ["Mo", 0.5061, 0.7705, 0.0495], ["S", 0.1721, 0.4366, 0.9865], ["S", 0.172, 0.4365, 0.1123], ["Mo", 0.5063, 0.2695, 0.0497], ["S", 0.172, 0.9361, 0.9869], ["S", 0.1713, 0.9348, 0.1124], ["Mo", 0.6725, 0.6028, 0.0494], ["S", 0.3391, 0.2685, 0.9872], ["S", 0.3398, 0.2702, 0.1128], ["Mo", 0.8388, 0.9361, 0.0497], ["S", 0.5058, 0.6032, 0.9865], ["S", 0.5055, 0.6027, 0.1117], ["Mo", 0.6723, 0.1022, 0.0493], ["S", 0.3397, 0.7709, 0.9867], ["S", 0.3384, 0.7702, 0.1124], ["Mo", 0.8396, 0.4369, 0.0495], ["S", 0.5059, 0.103, 0.9865], ["S", 0.5067, 0.1031, 0.1125], ["Mo", 0.0053, 0.7686, 0.0497], ["S", 0.6726, 0.4362, 0.9866], ["S", 0.6729, 0.4367, 0.1126], ["Mo", 0.0056, 0.2692, 0.0493], ["S", 0.6729, 0.9361, 0.9863], ["S", 0.672, 0.9361, 0.1128], ["Lu", 0.3264, 0.1217, 0.7657], ["N", 0.9764, 0.8666, 0.7189], ["Lu", 0.6642, 0.4219, 0.7879], ["Lu", 0.9161, 0.3929, 0.731], ["Lu", 0.7955, 0.1237, 0.626], ["O", 0.3683, 0.8423, 0.7591], ["Lu", 0.1237, 0.3217, 0.6378], ["Lu", 0.4337, 0.0375, 0.6241], ["Lu", 0.1193, 0.3871, 0.4881], ["Lu", 0.3928, 0.0647, 0.3013], ["N", 0.8012, 0.5221, 0.5539], ["Lu", 0.5086, 0.2195, 0.4163], ["O", 0.8234, 0.3895, 0.8176], ["Lu", 0.1716, 0.8842, 0.4002], ["N", 0.8231, 0.1742, 0.7586], ["O", 0.251, 0.0049, 0.5803], ["O", 0.6041, 0.9492, 0.8382], ["O", 0.8367, 0.774, 0.4835], ["Lu", 0.7804, 0.1906, 0.8399], ["Lu", 0.9877, 0.7078, 0.2955], ["Lu", 0.6068, 0.9122, 0.5286], ["O", 0.9861, 0.0308, 0.3903], ["Lu", 0.926, 0.044, 0.7452], ["O", 0.9671, 0.2107, 0.8778], ["O", 0.5605, 0.5593, 0.2647], ["Lu", 0.7958, 0.3633, 0.371], ["O", 0.7925, 0.0156, 0.248], ["O", 0.7057, 0.1373, 0.5513], ["O", 0.2623, 0.5594, 0.2915], ["Lu", 0.5893, 0.0208, 0.751], ["O", 0.0638, 0.6611, 0.6554], ["O", 0.2544, 0.489, 0.4149], ["O", 0.3002, 0.3495, 0.492], ["O", 0.3409, 0.9888, 0.2203], ["Lu", 0.4098, 0.4818, 0.3294], ["O", 0.9038, 0.9405, 0.8273], ["O", 0.1144, 0.1474, 0.5813], ["O", 0.9668, 0.5191, 0.3284], ["O", 0.7116, 0.4079, 0.4419], ["O", 0.3958, 0.6894, 0.6581], ["N", 0.5521, 0.6807, 0.3718], ["O", 0.4155, 0.8745, 0.5641], ["O", 0.5383, 0.1747, 0.7858], ["O", 0.1615, 0.004, 0.4725], ["Lu", 0.3015, 0.4228, 0.7787], ["Lu", 0.9947, 0.9853, 0.5205], ["O", 0.4828, 0.7537, 0.2208], ["Lu", 0.2632, 0.8824, 0.5151], ["Lu", 0.0944, 0.4278, 0.353], ["Lu", 0.5243, 0.8818, 0.3906], ["Lu", 0.6561, 0.8001, 0.2815], ["O", 0.6945, 0.9227, 0.4526], ["O", 0.5311, 0.6649, 0.5237], ["Lu", 0.6628, 0.3015, 0.5331], ["Lu", 0.3769, 0.577, 0.5867], ["O", 0.9716, 0.1104, 0.6648], ["O", 0.087, 0.6789, 0.5102], ["Lu", 0.6766, 0.7828, 0.8155], ["O", 0.958, 0.3677, 0.4285], ["Lu", 0.6948, 0.1015, 0.2963], ["O", 0.047, 0.6278, 0.7679], ["N", 0.483, 0.9294, 0.3082], ["N", 0.1573, 0.4691, 0.5698], ["Lu", 0.2273, 0.676, 0.7061], ["O", 0.7571, 0.6424, 0.8086], ["O", 0.6056, 0.2442, 0.317], ["O", 0.5233, 0.2565, 0.6034], ["O", 0.942, 0.8291, 0.5967], ["O", 0.8988, 0.2335, 0.3351], ["O", 0.9254, 0.344, 0.6431], ["O", 0.75, 0.4563, 0.7096], ["O", 0.4436, 0.635, 0.813], ["Lu", 0.1009, 0.1129, 0.8549], ["Lu", 0.0058, 0.5423, 0.585], ["Lu", 0.2036, 0.2005, 0.4139], ["O", 0.1962, 0.8534, 0.3178], ["O", 0.6925, 0.876, 0.7413], ["Lu", 0.8729, 0.6777, 0.6716], ["Lu", 0.8453, 0.1252, 0.4203], ["O", 0.0968, 0.7016, 0.2269], ["Lu", 0.8019, 0.8155, 0.3963], ["Lu", 0.7357, 0.6862, 0.5627], ["O", 0.1601, 0.4537, 0.7218], ["O", 0.6526, 0.1333, 0.4041], ["Lu", 0.3846, 0.7823, 0.8361], ["Lu", 0.456, 0.5418, 0.4474], ["O", 0.7303, 0.9062, 0.5912], ["Lu", 0.8909, 0.6098, 0.471], ["O", 0.4482, 0.3653, 0.7474], ["O", 0.3502, 0.3844, 0.6222], ["O", 0.306, 0.0982, 0.3747], ["O", 0.0009, 0.165, 0.4822], ["Lu", 0.0978, 0.9935, 0.6448], ["Lu", 0.959, 0.0702, 0.3077], ["Lu", 0.327, 0.2273, 0.5544], ["O", 0.8663, 0.8275, 0.3017], ["O", 0.1511, 0.1897, 0.775], ["O", 0.182, 0.9827, 0.8274], ["Lu", 0.3051, 0.7759, 0.254], ["O", 0.3087, 0.0543, 0.6868], ["O", 0.1741, 0.2779, 0.3324], ["O", 0.5993, 0.0161, 0.6653], ["O", 0.4371, 0.3724, 0.3958], ["O", 0.2814, 0.3354, 0.8608], ["N", 0.6511, 0.6268, 0.6451], ["O", 0.95, 0.7269, 0.3929], ["O", 0.7411, 0.9637, 0.3489], ["Lu", 0.6156, 0.7976, 0.6647], ["Lu", 0.9883, 0.7975, 0.7967], ["Lu", 0.5392, 0.4081, 0.6642], ["O", 0.3479, 0.8778, 0.4355], ["O", 0.1828, 0.6539, 0.8666], ["O", 0.4594, 0.1897, 0.4971], ["H", 0.5869, 0.5136, 0.2381], ["H", 0.2251, 0.5044, 0.259], ["H", 0.2485, 0.9541, 0.2055], ["H", 0.4664, 0.6719, 0.2009], ["H", 0.0617, 0.6021, 0.8042], ["H", 0.1192, 0.6264, 0.8965], ["H", 0.3234, 0.4004, 0.8901], ["H", 0.0265, 0.2993, 0.8955]]}, "definitions": "The barrier for holes is the channel's valence edge less the insulator's, and that for electrons is the insulator's conduction edge less the channel's. By our own rule, the glass's valence edge passes over one filled level for every 20 anions, which in oxides usually puts it 0.2 to 0.7 eV under the highest, and with nitrogen can put it further. Its conduction edge passes over up to as many empty levels that are spread over fewer than ten atoms.", "notes_on_the_results": {"why_null": "Most of this design's stacks have no gap, so charge can cross their interfaces and pin the line-up. The mean barriers are left null, as are those of each stack with no gap."}, "run_times": ["r²SCAN and HSE06 on the channel in our DFT code, 2 runs (3 to 12 atoms): 8 to 30 s each on 16 vCPUs (AMD EPYC, Intel Xeon).", "melt, quench and vibrations of the glass with PET-MAD, 6 runs (102 atoms): 1,807 to 3,813 s each on 4 vCPUs (AMD EPYC).", "r²SCAN relaxation of the glass in our DFT code, 6 runs (102 atoms): 217 to 695 s each on 16 vCPUs (AMD EPYC).", "levels of the glass in our DFT code, once with HSE06 and twice with dielectric-dependent PBE0, 6 runs (102 atoms): 584 to 1,230 s each on 16 vCPUs (AMD EPYC, Intel Xeon).", "melt and quench of the film with PET-MAD, 16 runs (121 atoms): 1,687 to 3,472 s each on 4 vCPUs (AMD EPYC).", "relaxation of the sheet on the film with PET-MAD and D3, 16 runs (157 atoms): 213 to 610 s each on 4 vCPUs (AMD EPYC, Intel Xeon).", "r²SCAN+rVV10 relaxation of the stack in our DFT code, 16 runs (157 atoms): 114 to 270 s each on 16 vCPUs (AMD EPYC, Intel Xeon)."]}